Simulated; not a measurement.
{"material": "amorphous SiO₂/largely crystalline HfO₂ with an oxide layer of 50% Ge and 50% Mo", "family": "dipole layers between amorphous silica and largely crystalline hafnia", "design": {"dopant": "Mo", "codopant": "Ge", "share": 50}, "added_cations_1e14_per_cm2": {"Ge": 3.63, "Mo": 3.63}, "method": "Learned potentials made this structure. NEP89 quenched the two films, and PET-MAD relaxed them, and then, with every mass set to 25 u, melted the middle of the stack at 5000 K, held it at 3200 K for 4.5 ps, cooled it to 1400 K in 9 ps and then to 100 K, and relaxed it. r²SCAN at 500 eV (PAW, Γ point, dipole correction) then relaxed it for up to 12 steps, towards 0.12 eV/Å. Atoms tagged 0 stayed where the potentials put them, and those tagged 2 moved as one body. The undoped stacks' and crystalline oxides' values were calculated beforehand in the DFT code, with the same PAW files. A threshold shift is the vacuum step of a blank, which is the same stack with a layer of HfO₂, less this stack's.", "check_against_measurements": "This method missed its check: for six elements, differences between mean shifts were 0.32 V off, where 0.25 was allowed and predicting no change gives 0.44. That supports a large change's direction, and not its size. The other quantities are unchecked. No measured shift was compared for Ge. No measured shift was compared for Mo.", "limits": "There is no silicon channel, gate metal or fixed charge, and the layer was put at the interface by hand. The potentials have no explicit long-range electrostatics. PET-MAD's energies favour large dipoles more than r²SCAN's do, so it probably exaggerates differences between layers. The slab's free faces can set its gap. The melt's height is fixed by an assumed volume for each oxide, which the added thickness mostly repeats.", "note": "This is one small glass. Its step scatters from glass to glass by 0.6 to 1.2 V, depending on the layer, so only the mean of many is a prediction. A state's shares are as the DFT code divides it among the atoms, and another division would give other shares.", "zero_of_the_shifts": "The blank only adds HfO₂ to HfO₂, which should shift nothing, yet its vacuum step lies 0.26 ± 0.05 V from that of the stack with no layer, for an unknown cause. So the zero of these shifts is unsure by about that much, and those from the blank were mostly more negative than the measured ones.", "threshold_shift_of_all_cells_V": {"mean": -0.362, "standard_error": 0.067, "cells": 127, "mean_from_the_stack_with_no_layer": -0.097}, "r2SCAN": {"vacuum_step_hafnia_less_silica_eV": 0.023, "slab_gap_eV": 1.699, "highest_filled_state_shares": {"O": 0.95, "Si": 0.0, "Hf": 0.05, "Mo": 0.0, "Ge": 0.0}, "lowest_empty_state_shares": {"O": 0.38, "Si": 0.0, "Hf": 0.03, "Mo": 0.59, "Ge": 0.0}, "threshold_shift_V": -1.95, "largest_force_left_eV_per_angstrom": 0.095, "dopants": {"Ge": {"effective_coordination_number": 4.16, "oxygen_bond_angstrom": 1.772, "share_of_its_oxygens_on_Si": 0.07, "share_of_its_oxygens_on_Hf": 0.57}, "Mo": {"effective_coordination_number": 4.51, "oxygen_bond_angstrom": 1.829, "share_of_its_oxygens_on_Si": 0.06, "share_of_its_oxygens_on_Hf": 0.59}}, "Si_O_Si_bridges": 45, "oxygens_on_one_Si": 5, "O_O_bonds": 0}, "structure_from_the_learned_potentials": {"cell_angstrom": [10.5, 10.5, 30.0], "elements": "O O O O Si O O Si Si Si O O Si O O O O Si Si O O O O O Si Si O Si O O O O O Si Si Si O Si Si Si Si O O O O O O Si O O O O O O O O O O Si Si Si O O Si O O Si O O O Si O O O O O Hf O O Hf O O O O Hf O O O O O O O Hf O Hf O Hf O O Hf O O Hf Hf Hf Hf O Hf Hf O O Hf O O Hf O O O O O O Hf Hf O Hf O O O O O Hf Hf Hf O O Hf O Hf O O Hf O O O O O O O O O Mo Mo Mo Ge O O O O O Ge O Ge O O O Mo O O O O Ge O", "tags": "1011010000011000100100010110010101111111100011011001010111101110100100012111122221221221111122111222111211122112121221212111211212122222122112221111111111111111111111111111", "positions_angstrom": [[2.788, 7.09, 9.921], [8.428, 9.501, 7.451], [1.214, 2.427, 9.686], [1.115, 6.098, 13.204], [6.46, 1.243, 5.975], [7.533, 7.907, 12.472], [7.334, 5.438, 5.692], [0.918, 10.482, 6.489], [5.293, 10.36, 8.22], [8.407, 6.592, 6.15], [3.147, 2.494, 6.058], [9.435, 4.886, 12.409], [6.622, 8.345, 11.172], [2.041, 4.934, 6.028], [6.105, 4.55, 7.942], [6.341, 0.931, 7.567], [5.293, 0.098, 9.796], [0.314, 2.493, 8.302], [7.405, 8.448, 8.147], [1.774, 9.899, 10.068], [0.814, 1.424, 7.211], [8.409, 8.034, 5.32], [5.873, 8.886, 7.758], [4.574, 5.157, 10.218], [0.693, 5.272, 6.896], [4.774, 0.204, 12.613], [5.254, 1.579, 11.924], [3.574, 0.929, 6.103], [9.287, 2.164, 8.695], [5.318, 2.729, 9.61], [3.861, 0.274, 7.579], [3.644, 9.91, 11.829], [2.281, 0.068, 5.591], [0.473, 9.424, 9.254], [2.212, 7.325, 13.247], [0.539, 5.04, 12.136], [4.197, 5.979, 19.042], [1.236, 6.695, 9.625], [9.012, 1.275, 10.023], [7.091, 9.12, 13.545], [2.058, 9.957, 11.652], [7.872, 6.982, 7.642], [10.147, 10.115, 5.54], [5.003, 0.852, 5.305], [6.09, 9.672, 12.206], [0.178, 7.915, 9.733], [0.218, 3.897, 7.56], [5.874, 1.494, 10.437], [1.566, 0.961, 12.046], [9.927, 5.966, 6.125], [1.153, 6.205, 8.123], [5.322, 7.527, 10.773], [7.592, 0.254, 5.314], [1.548, 8.631, 12.447], [3.555, 4.084, 8.068], [7.462, 1.295, 10.407], [3.476, 6.681, 12.376], [6.436, 8.496, 17.695], [0.863, 2.22, 11.297], [6.264, 4.364, 6.31], [4.019, 6.565, 10.845], [9.708, 10.335, 9.715], [0.743, 5.543, 10.624], [4.898, 4.13, 8.982], [9.761, 1.95, 11.286], [6.743, 2.852, 5.86], [3.355, 4.049, 6.443], [1.188, 3.546, 12.168], [0.94, 9.397, 7.693], [4.732, 4.597, 5.754], [8.635, 9.6, 5.842], [7.46, 8.561, 9.803], [4.764, 9.419, 22.88], [4.121, 2.587, 19.208], [2.007, 0.679, 19.207], [6.305, 4.161, 20.341], [10.25, 4.168, 19.427], [7.533, 0.672, 24.64], [2.235, 9.417, 22.674], [0.993, 2.419, 24.262], [7.532, 7.675, 24.651], [5.083, 0.294, 17.173], [7.532, 4.168, 24.646], [5.089, 4.173, 24.688], [4.848, 0.724, 19.13], [5.089, 7.667, 24.691], [4.768, 2.421, 22.875], [8.572, 7.594, 21.172], [1.722, 3.767, 18.689], [6.434, 2.104, 18.585], [6.772, 3.952, 12.929], [4.297, 9.192, 19.24], [6.238, 2.42, 24.268], [10.011, 9.418, 22.883], [5.254, 4.207, 18.456], [6.334, 0.451, 20.456], [7.435, 2.456, 20.578], [5.091, 0.672, 24.691], [7.484, 5.928, 22.69], [6.236, 9.419, 24.272], [6.224, 7.759, 20.27], [0.474, 2.465, 20.412], [10.419, 0.756, 19.445], [0.987, 5.92, 24.264], [2.499, 2.412, 20.459], [2.303, 9.356, 20.327], [3.252, 4.234, 21.047], [3.65, 7.669, 23.159], [6.232, 5.92, 24.272], [8.76, 4.087, 21.032], [2.053, 7.748, 18.866], [8.897, 7.671, 23.173], [0.002, 0.867, 17.451], [7.482, 9.421, 22.686], [7.412, 6.016, 20.508], [4.767, 5.921, 22.872], [10.345, 4.173, 24.693], [3.542, 0.653, 21.03], [2.286, 7.673, 24.638], [2.439, 10.093, 16.269], [10.013, 5.923, 22.878], [2.519, 6.026, 20.392], [7.765, 9.387, 20.511], [8.325, 10.425, 18.477], [3.653, 4.171, 23.156], [8.46, 9.785, 15.97], [0.176, 0.578, 14.818], [2.239, 2.422, 22.674], [3.266, 7.7, 21.131], [2.286, 4.166, 24.631], [4.44, 9.648, 15.782], [3.654, 0.67, 23.157], [8.9, 4.172, 23.171], [10.346, 0.671, 24.691], [10.015, 2.423, 22.879], [0.991, 9.417, 24.264], [0.619, 5.655, 20.28], [8.903, 0.671, 23.168], [2.286, 0.667, 24.628], [4.075, 7.867, 16.954], [2.032, 7.529, 16.842], [2.236, 5.926, 22.678], [10.344, 7.668, 24.695], [7.488, 2.425, 22.685], [2.562, 7.746, 14.751], [0.079, 8.33, 16.888], [4.025, 4.084, 16.922], [8.925, 2.364, 13.859], [9.688, 4.374, 17.248], [8.701, 8.224, 18.942], [8.315, 4.008, 13.601], [8.863, 8.579, 17.223], [8.149, 5.251, 17.176], [7.894, 1.496, 17.741], [8.845, 2.444, 18.964], [6.49, 6.016, 18.373], [8.798, 0.683, 21.014], [4.472, 0.343, 14.15], [8.257, 4.933, 15.103], [1.235, 0.887, 16.218], [8.16, 10.326, 13.582], [8.938, 0.768, 14.883], [1.826, 2.559, 16.061], [8.017, 1.796, 16.059], [6.888, 4.026, 17.074], [5.196, 7.691, 18.578], [0.351, 9.533, 20.285], [1.747, 5.607, 16.658], [8.235, 7.013, 16.485], [6.11, 8.818, 14.746], [2.3, 3.96, 17.022], [8.715, 5.56, 18.994]]}, "structure_after_r2SCAN": {"cell_angstrom": [10.5, 10.5, 30.0], "elements": "O O O O Si O O Si Si Si O O Si O O O O Si Si O O O O O Si Si O Si O O O O O Si Si Si O Si Si Si Si O O O O O O Si O O O O O O O O O O Si Si Si O O Si O O Si O O O Si O O O O O Hf O O Hf O O O O Hf O O O O O O O Hf O Hf O Hf O O Hf O O Hf Hf Hf Hf O Hf Hf O O Hf O O Hf O O O O O O Hf Hf O Hf O O O O O Hf Hf Hf O O Hf O Hf O O Hf O O O O O O O O O Mo Mo Mo Ge O O O O O Ge O Ge O O O Mo O O O O Ge O", "tags": "1011010000011000100100010110010101111111100011011001010111101110100100012111122221221221111122111222111211122112121221212111211212122222122112221111111111111111111111111111", "positions_angstrom": [[2.786, 7.048, 9.922], [8.428, 9.501, 7.451], [1.262, 2.37, 9.642], [1.328, 5.992, 13.186], [6.46, 1.243, 5.975], [7.608, 7.599, 12.263], [7.334, 5.438, 5.692], [0.918, 10.482, 6.489], [5.293, 10.36, 8.22], [8.407, 6.592, 6.15], [3.147, 2.494, 6.058], [9.673, 4.642, 12.566], [6.686, 8.237, 11.08], [2.041, 4.934, 6.028], [6.105, 4.55, 7.942], [6.341, 0.931, 7.567], [5.314, 0.106, 9.792], [0.314, 2.493, 8.302], [7.405, 8.448, 8.147], [1.894, 9.762, 10.101], [0.814, 1.424, 7.211], [8.409, 8.034, 5.32], [5.873, 8.886, 7.758], [4.609, 5.151, 10.204], [0.693, 5.272, 6.896], [4.998, 0.05, 12.671], [5.373, 1.452, 11.974], [3.574, 0.929, 6.103], [9.287, 2.164, 8.695], [5.334, 2.741, 9.666], [3.861, 0.274, 7.579], [3.773, 9.874, 11.912], [2.281, 0.068, 5.591], [0.551, 9.404, 9.282], [2.426, 7.21, 13.268], [0.71, 4.936, 12.148], [4.836, 5.267, 18.942], [1.231, 6.662, 9.639], [9.061, 1.276, 10.034], [7.35, 8.756, 13.428], [2.188, 9.868, 11.692], [7.872, 6.982, 7.642], [10.147, 10.115, 5.54], [5.003, 0.852, 5.305], [6.288, 9.505, 12.184], [0.195, 7.9, 9.746], [0.218, 3.897, 7.56], [5.917, 1.482, 10.459], [1.611, 0.866, 11.997], [9.927, 5.966, 6.125], [1.153, 6.205, 8.123], [5.343, 7.559, 10.578], [7.592, 0.254, 5.314], [1.735, 8.54, 12.533], [3.555, 4.084, 8.068], [7.51, 1.262, 10.4], [3.669, 6.645, 12.334], [7.033, 7.711, 17.576], [0.967, 2.156, 11.26], [6.264, 4.364, 6.31], [4.074, 6.57, 10.778], [9.825, 10.364, 9.75], [0.742, 5.507, 10.638], [4.898, 4.13, 8.982], [9.834, 2.003, 11.271], [6.743, 2.852, 5.86], [3.355, 4.049, 6.443], [1.43, 3.472, 12.082], [0.94, 9.397, 7.693], [4.732, 4.597, 5.754], [8.635, 9.6, 5.842], [7.542, 8.58, 9.765], [5.441, 8.64, 22.82], [4.734, 1.82, 19.144], [2.626, -0.083, 19.17], [6.948, 3.423, 20.281], [10.886, 3.447, 19.333], [8.21, -0.107, 24.579], [2.912, 8.638, 22.614], [1.67, 1.64, 24.202], [8.21, 6.896, 24.591], [5.654, -0.429, 17.176], [8.21, 3.389, 24.586], [5.767, 3.394, 24.628], [5.481, -0.044, 19.128], [5.766, 6.888, 24.631], [5.446, 1.642, 22.815], [9.224, 6.818, 21.104], [2.354, 3.097, 18.572], [7.062, 1.318, 18.604], [7.164, 3.3, 12.799], [4.911, 8.433, 19.21], [6.915, 1.641, 24.208], [10.688, 8.639, 22.822], [5.877, 3.414, 18.409], [6.99, -0.373, 20.415], [8.093, 1.72, 20.542], [5.768, -0.108, 24.631], [8.161, 5.149, 22.63], [6.914, 8.64, 24.212], [6.862, 7.019, 20.157], [1.127, 1.741, 20.316], [11.064, 0.034, 19.363], [1.665, 5.141, 24.204], [3.137, 1.656, 20.415], [2.911, 8.593, 20.312], [3.924, 3.469, 20.972], [4.327, 6.89, 23.099], [6.91, 5.141, 24.212], [9.418, 3.317, 20.97], [2.648, 7.004, 18.842], [9.574, 6.892, 23.113], [0.575, 0.404, 17.38], [8.16, 8.642, 22.626], [8.045, 5.281, 20.461], [5.444, 5.142, 22.812], [11.022, 3.394, 24.633], [4.19, -0.108, 20.969], [2.963, 6.894, 24.578], [2.96, 9.725, 16.214], [10.69, 5.144, 22.818], [3.155, 5.247, 20.351], [8.436, 8.633, 20.471], [8.985, 9.698, 18.345], [4.33, 3.392, 23.096], [9.098, 9.046, 15.795], [0.655, 0.045, 14.704], [2.917, 1.643, 22.614], [3.913, 6.923, 21.067], [2.963, 3.387, 24.571], [4.841, 9.133, 15.742], [4.332, -0.109, 23.097], [9.578, 3.392, 23.111], [11.023, -0.108, 24.631], [10.693, 1.644, 22.819], [1.668, 8.638, 24.203], [1.256, 4.893, 20.24], [9.58, -0.108, 23.108], [2.963, -0.112, 24.567], [4.592, 7.293, 16.893], [2.59, 6.863, 16.852], [2.914, 5.147, 22.618], [11.021, 6.889, 24.635], [8.165, 1.646, 22.624], [2.915, 7.451, 14.768], [0.699, 7.799, 16.939], [4.65, 3.372, 16.867], [9.376, 1.849, 13.889], [10.255, 3.68, 17.146], [9.239, 7.482, 18.857], [8.658, 3.437, 13.562], [9.453, 7.907, 17.152], [8.701, 4.524, 17.14], [8.516, 0.799, 17.7], [9.47, 1.721, 18.917], [7.111, 5.263, 18.263], [9.465, -0.063, 20.935], [4.904, 0.026, 14.228], [8.425, 4.273, 15.097], [1.719, 0.431, 16.08], [8.524, 9.848, 13.482], [9.411, 0.131, 14.816], [2.307, 2.082, 15.838], [8.456, 1.048, 16.011], [7.535, 3.182, 17.142], [5.795, 6.963, 18.503], [0.962, 8.787, 20.207], [2.372, 4.972, 16.534], [8.969, 6.283, 16.441], [6.456, 8.348, 14.648], [2.919, 3.333, 16.909], [9.335, 4.823, 18.947]]}, "run_times": ["melt and quench of 2 cells with the learned potential PET-MAD, 64 runs (172 atoms): 2,213 to 8,244 s each on 4 vCPUs (AMD EPYC, Intel Xeon).", "r²SCAN relaxation, 128 runs (172 atoms): 115 to 1,035 s each on 16 vCPUs (AMD EPYC, Intel Xeon).", "HSE06 single point, 4 runs (172 atoms): 483 to 725 s each on 16 vCPUs (AMD EPYC, Intel Xeon)."]}